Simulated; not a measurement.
{"formula": "EuCl2", "space_group": "Pnma", "property": "magnetic ordering temperature, exchange couplings and magnons", "method": {"name": "r²SCAN+U (U = 5.4 eV on Eu) linear response, with a classical Monte Carlo", "program": "The DFT code and UppASD 6.0.2", "known_error": "It gave 0.5 to 2.9 times the measured one, and came within a quarter for none."}, "notes": ["The spins are turned slightly, with all the electrons free to relax, and the energy is mapped on E = −Σ J e·e over pairs of unit vectors, so a positive J favours parallel spins.", "The Curie–Weiss temperature is much rougher than an ordering temperature, and can have the wrong sign where couplings compete.", "A coupling's neighbours are the number of such pairs that an atom of its first site has, on average.", "With the same couplings, quantum spins S would have mean-field and Curie–Weiss temperatures (S + 1)/S times as large as these classical ones.", "The model leaves out the spins' dipolar energy, which matters where they order at a few kelvin.", "With a U the couplings and magnons may still be too strong. Classical spins order too low, which can hide that in the temperature.", "The remaining notes are on the crystal's structure and ground state.", "r²SCAN can make the volume of a compound of divalent Eu 5% too small.", "Going by its formulas, the lowest mixture of competing phases holds more trivalent Eu than the crystal does. r²SCAN binds that ion too weakly, and so puts the crystal too low against that mixture, by up to about 30 meV per atom.", "r²SCAN puts europium's filled 4f states too high, so the real gap may be much wider than r²SCAN's.", "r²SCAN+rVV10 can choose the wrong magnetic order, or give one to a crystal that really has none."], "values": {"curie_temperature_K": 4.7, "mean_field_temperature_K": 5.9, "curie_weiss_temperature_K": 5.9, "model_keeps_the_order": true, "magnon_bandwidth_meV": 0.63, "spin_wave_stiffness_meV_Å2": 1.7, "exchange_stiffness_pJ_per_m": 0.06, "mean_spins_with_what_they_induce_μB": {"Eu": 7.0}, "chief_couplings": [{"pair": "Eu–Eu", "distance_Å": 4.4, "neighbours": 2, "J_meV": 0.12}, {"pair": "Eu–Eu", "distance_Å": 4.43, "neighbours": 2, "J_meV": 0.07}, {"pair": "Eu–Eu", "distance_Å": 4.82, "neighbours": 2, "J_meV": 0.19}, {"pair": "Eu–Eu", "distance_Å": 4.82, "neighbours": 2, "J_meV": 0.03}, {"pair": "Eu–Eu", "distance_Å": 4.97, "neighbours": 4, "J_meV": 0.16}, {"pair": "Eu–Eu", "distance_Å": 6.25, "neighbours": 4, "J_meV": 0.01}]}, "measured": ["The measured magnetic order is ferromagnetic, at low temperature (quoted by Straus et al., arXiv:2207.14330, 2022).", "The measured Curie temperature is 1.64 K (quoted by Straus et al., arXiv:2207.14330, 2022).", "A real order can be non-collinear, or repeat over a longer distance than any of the few arrangements that are calculated.", "Measured: Curie-Weiss temperature 0 K (orthorhombic).", "Measured: Curie-Weiss temperature -1 K."], "structure": {"cell": {"a": 7.447, "b": 4.435, "c": 8.902}, "sites": [["Eu", "4c", 0.2496, 0.25, 0.118], ["Cl", "4c", 0.0248, 0.25, 0.8334], ["Cl", "4c", 0.1435, 0.25, 0.4291]], "relaxed_in": "r²SCAN+rVV10", "starting_structure": "a calculated one from the Materials Project"}, "ground_state": {"method": "r²SCAN+rVV10", "program": "dft", "energy_above_hull_meV_per_atom": 0, "magnetic_order": "ferromagnetic"}, "notes_on_the_results": {"notes": ["Europium's couplings are weak, so they can be sensitive to the PAW data, to the U, and to the orbitals on which that acts, which here are orthogonalised pseudo-atomic ones.", "In this calculation it is an insulator.", "All of one atom's couplings add up to: Eu +1.53 meV. The model fades them out between 7 and 14 Å, and each sum is of the faded ones, though the chief couplings are given whole.", "In the model this order is stable against every small turn, so no spiral, canting or other order lies lower.", "The magnons are from linear spin-wave theory without anisotropy. Their stiffness is the geometric mean of three principal values that run from 1.3 to 2.4 meV Å².", "The response is on a k-mesh of 72 points, with a smearing of 0.05 eV."]}, "run_times": {"this_property": ["r²SCAN+U single point (12 atoms, 54 k-points, spin-polarised, light settings): 16 s on 4 vCPUs (AMD EPYC).", "r²SCAN+U single point with exchange couplings (12 atoms, 72 k-points, spin-polarised): 9.4 min on 8 vCPUs (Intel Xeon).", "UppASD, classical Heisenberg Monte Carlo temperature scan with the model's ground state and spin waves (4 spins and 304 couplings per cell, supercells of some thousands of spins): 1.8 min on 2 vCPUs (AMD EPYC).", "Together these used 80 vCPU-minutes."]}}